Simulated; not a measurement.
{"formula": "CsTl2TeSe", "space_group": "P2_1/m", "property": "plasma frequency and Fermi velocity", "method": {"name": "r²SCAN+rVV10", "program": "The DFT code and BoltzTraP2 26.3.1", "known_error": "In our tests on 28 metals, its plasma frequencies missed the measured ones by 13% in the median and were mostly too high, most of all in the magnets Fe and FeSn, at 1.7 and 2.6 times the measured."}, "notes": ["BoltzTraP2 interpolated the bands from 413 irreducible k-points. The sums over the Fermi surface are at 300 K, without spin–orbit coupling. The plasma frequency is Drude's, unscreened. All electrons are taken to have one mean free path λ, which isn't calculated. Correlations that make electrons heavier are left out."], "caution": "Some of these results are doubtful; see the notes after them.", "structure": {"cell": {"a": 8.053, "b": 5.475, "c": 8.645, "beta": 89.53}, "sites": [["Cs", "2e", 0.0027, 0.25, 0.2897], ["Tl", "2e", 0.3365, 0.25, 0.9353], ["Tl", "2e", 0.5053, 0.25, 0.3329], ["Te", "2e", 0.7237, 0.25, 0.9263], ["Se", "2e", 0.2851, 0.25, 0.6167]], "relaxed_in": "r²SCAN+rVV10", "starting_structure": "a calculated one from the Alexandria database"}, "values": {"plasma_frequency_eV": 2.3, "rms_fermi_velocity_1e5_m_per_s": 7.09, "resistivity_times_mean_free_path_1e-16_ohm_m2": 66.0, "lowest_plasma_frequency_eV": 0.34, "highest_plasma_frequency_eV": 3.91, "resistivity_times_mean_free_path_along_best_axis_1e-16_ohm_m2": 22.9, "resistivity_times_mean_free_path_along_worst_axis_1e-16_ohm_m2": null}, "ground_state": {"method": "r²SCAN+rVV10", "program": "dft", "energy_above_hull_meV_per_atom": 49, "magnetic_order": "none"}, "notes_on_the_results": {"notes": ["The plasma frequency is 3.91 eV along b, 0.69 at 10° from c and 0.34 at 10° from the normal to the bc plane, with a root mean square of 2.30. On their own k-mesh, these sums have 0.15 states per eV and atom at the Fermi level.", "The resistivity times λ is 22.9 × 10⁻¹⁶ Ω m² along b, 679 at 10° from c and 3000 at 10° from the normal to the bc plane, with a harmonic mean of 66.0. A product of over 999 isn't given as a value, since it is only rough, and the k-mesh's noise can make it far too low.", "Its free electrons move almost only along one direction. Such a metal often opens a gap by a Peierls distortion, which needs a larger cell or less symmetry than the relaxation allows."]}, "run_times": {"this_property": ["r²SCAN+rVV10 single point with band energies, 5 runs (10 atoms, 128 k-points): from 13 s (bands at 64 k-points) to 52 s (bands at 320 k-points) on 16 vCPUs (Intel Xeon), summing to 2.5 min.", "BoltzTraP2, band interpolation and Boltzmann transport, 3 runs (10 atoms, 2 bands): from 2 s (64 irreducible k-points) to 2 s (413 irreducible k-points) on 4 vCPUs (Intel Xeon), summing to 6 s.", "Together these used 40 vCPU-minutes."]}}